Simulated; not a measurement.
{"formula": "AlCrS3", "space_group": "Cmc2_1", "property": "band gap", "method": {"name": "HSE06, without phonons or spin–orbit coupling", "program": "dft", "known_error": "In our tests on 44 magnetic insulators of 3d metals, HSE06 missed the measured gap, mostly an edge of absorption, by 0.7 eV on average, and was usually too wide."}, "notes": ["The least direct gap is taken within one spin.", "HSE06's band edges were sought on its k-mesh, at points where the ground state's bands lie at or near their edges, and where its own levels pointed to a narrower gap. So a place that symmetry doesn't fix is usually taken from those bands, and is only rough.", "HSE06 can open a false gap in a magnetic chalcogenide, pnictide or intermetallic compound of V, Cr, Fe, Co or Ni that is really a metal, or make a real gap far too wide: in one of our tests three times the measured one.", "Coordinates of k are in the reciprocal axes of the conventional cell.", "The remaining notes are on the crystal's structure and ground state.", "r²SCAN+rVV10 can choose the wrong magnetic order, or give one to a crystal that really has none."], "caution": "The crystal's structure or ground state is in some doubt; see the notes after the results.", "structure": {"cell": {"a": 3.596, "b": 18.402, "c": 5.832}, "sites": [["Al", "4a", 0, 0.1182, 0], ["Cr", "4a", 0, 0.3282, 0.0683], ["S", "4a", 0, 0.1111, 0.3778], ["S", "4a", 0, 0.2253, 0.8021], ["S", "4a", 0, 0.4324, 0.3334]], "relaxed_in": "r²SCAN+rVV10", "starting_structure": "a calculated one from the Alexandria database"}, "values": {"band_gap_eV": 2.11, "gap_type": "indirect", "valence_top_at": "Γ", "conduction_bottom_at": "near k = (0.36, 1, 0)", "least_direct_gap_eV": 2.44, "least_direct_gap_at": "Γ"}, "ground_state": {"method": "r²SCAN+rVV10", "program": "dft", "energy_above_hull_meV_per_atom": 13, "band_gap_eV": 1.48, "magnetic_order": "ferromagnetic"}, "notes_on_the_results": {"notes": ["Both edges belong to the majority spin.", "The remaining notes are on the crystal's structure and ground state.", "The crystal lies 13 meV per atom above another structure of this formula, one built by analogy with a form of GaCrSe₃, in space group Pnma."]}, "run_times": {"this_property": ["HSE06 single point with band energies (10 atoms, 36 k-points, bands at 8 k-points, spin-polarised): 22 s on 16 vCPUs (AMD EPYC)."]}}